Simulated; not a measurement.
{"formula": "Y6Rh5Pd", "space_group": "Cmmm", "property": "optical response and colour of a metal", "method": {"name": "r²SCAN", "program": "dft", "known_error": "In our tests on 21 metals, its reflectance near 633 nm missed the measured one by 4 percentage points in the median, but by 19 to 28 in copper, TiN and AuAl₂, and in an earlier test by 38 in VN."}, "notes": ["The spectrum is that of independent particles, without local fields or spin–orbit coupling. The free electrons' damping isn't calculated, but taken as 0.1 eV. The transitions between bands are smeared by 0.1 eV, and their lifetimes, which would smooth peaks and dips, are left out.", "A reflectance is a flat surface's at normal incidence, and the colour is that of its mirror reflection in daylight. They and ε are means over polarisations. The film is free-standing and has that mean ε, and the sunlight is AM1.5G. The sphere is far smaller than the wavelength, and a value for a range is a mean over photon energy. The dip is the lowest clear local minimum from 390 to 750 nm, and its place is only rough.", "The lowest plasmon is taken as the first energy at which ε₁ rises through zero with an ε₂ under 2, or under 5 if that zero is sharp. The strongest peak of energy loss can lie far higher. Over 8 eV ε₁ often grazes zero, so the plasmon can be many eV wide, and another zero could have counted. Its energy hasn't been tested against measurement."], "values": {"unscreened_plasma_energy_of_free_electrons_eV": 4.08, "least_unscreened_plasma_energy_over_polarisations_eV": 3.77, "polarisation_of_plasmon_and_onset": "along a", "lowest_plasmon_eV": 11.3, "interband_onset_eV": null, "reflectance_percent": {"450 nm": 34, "550 nm": 43, "633 nm": 57, "650 nm": 59}, "permittivity_at_633_nm": {"ε1": -5.5, "ε2": 9.2}, "dip_in_reflectance": {"wavelength_nm": 450, "reflectance_percent": 33}, "interband_ε2": {"0.5 eV": 83, "0.75 eV": 42, "1 eV": 29, "1.25 eV": 22, "1.5 eV": 16, "2 eV": 8.7, "3 eV": 9.7, "5 eV": 8.9}, "plasmonic_quality_−ε1/ε2_at_633_nm": 0.6, "colour_CIELAB": {"L*": 73, "a*": 9, "b*": 12, "C*": 15}, "sunlight_absorbed_by_an_opaque_piece_percent": 40, "daylight_through_a_10_nm_film_percent": 47, "width_of_hyperbolic_range_eV": 0.0, "absorption_of_a_small_sphere_in_water_um2_per_um3": {"400 to 700 nm": 24, "700 to 1350 nm": 5.9}, "mean_interband_ε2_from_800_to_2500_nm": 34}, "structure": {"cell": {"a": 4.85, "b": 14.559, "c": 6.854}, "sites": [["Y", "4k", 0, 0, 0.2468], ["Y", "8n", 0, 0.3318, 0.2492], ["Rh", "2b", 0.5, 0, 0], ["Rh", "4i", 0, 0.1666, 0], ["Rh", "4j", 0, 0.1662, 0.5], ["Pd", "2c", 0.5, 0, 0.5]], "relaxed_in": "r²SCAN", "starting_structure": "a calculated one from the Alexandria database"}, "ground_state": {"method": "r²SCAN", "program": "dft", "energy_above_hull_meV_per_atom": 7, "magnetic_order": "none"}, "notes_on_the_results": {"notes": ["The free electrons' plasma energy is 4.08 eV (4.3 along a, 4.2 along b and 3.8 along c). The plasmon is given for light polarised along a, where the crystal conducts best. That polarisation's ε₁ first rises through zero at 2.38 eV, but with an ε₂ of 7.4 that is too damped to count as a plasmon. The lowest zero that is sharp, or has little loss, is the plasmon at 11.30 eV.", "Up to 8 eV, the mean ε₂ of the transitions between bands has a local peak of 11 at 4.4 eV. For light polarised along a, the ε₂ of the transitions between bands is already over 1 at 0.3 eV, the lowest energy that is looked at, so no onset is given. A clear window, in which it stays under 1 just above the plasmon, is looked for only where the plasmon lies under 5 eV.", "Between 0.5 and 5 eV, a small sphere of it in water absorbs with its most prominent peak at 2.27 eV, where its cross-section for each volume is 30 μm² per μm³ and ε is −1.6 + 7.5i. By 5 eV that cross-section has risen further, to 57. The sphere's plasmon needs ε₁ near −3.5 and a small ε₂.", "From 4.60 eV to 4.67 eV, ε₁ is negative for one polarisation and positive for another, and that is the widest of several such stretches. But to count as hyperbolic it has to be larger in size than ε₂ in both, and no such range is 0.05 eV wide. Within that stretch it comes nearest at 4.64 eV, where ε is 0.27 + 11i along a, 0.06 + 11i along b and −0.34 + 11i along c."]}, "run_times": {"this_property": ["r²SCAN single point with independent-particle optics (12 atoms, 270 k-points, 135-point k-mesh for the optics, 217 bands, k·p interpolation between the k-points): 2.9 min on 4 vCPUs (AMD EPYC)."]}}